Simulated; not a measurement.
{"formula": "Ba3SnO5", "space_group": "I4/mcm", "property": "lattice thermal conductivity", "of": {"temperature_K": 300}, "method": {"name": "harmonic phonons by finite displacements in r²SCAN", "program": "Our DFT code for the forces and phonopy 4.13 for the interpolation, with our own scripts for the force constants and sums", "known_error": "In our tests of r²SCAN, 11 of 136 crystals with a measured structure had an imaginary mode, and in 7 crystals whose lowest mode was at 20i to 73i cm⁻¹, VASP's lay within 9 cm⁻¹ of it."}, "notes": ["Wavevectors q are in the reciprocal axes of the conventional cell.", "The values leave out spin–orbit coupling.", "The remaining notes are on the crystal's structure and ground state.", "The gap of an oxide of Zn, Cd, In or tetravalent Sn in r²SCAN is often half the real one."], "caution": "Some of these results are doubtful; see the notes after them.", "values": {"conductivity_W_per_m_K": null}, "structure": {"cell": {"a": 7.317, "c": 12.409}, "sites": [["Ba", "4a", 0, 0, 0.25], ["Ba", "8h", 0.1812, 0.6812, 0], ["Sn", "4b", 0, 0.5, 0.25], ["O", "4c", 0, 0, 0], ["O", "16l", 0.1474, 0.6474, 0.3481]], "relaxed_in": "r²SCAN", "starting_structure": "a calculated one from the Alexandria database"}, "ground_state": {"method": "r²SCAN", "program": "our DFT code", "energy_above_hull_meV_per_atom": 111, "magnetic_order": "none"}, "notes_on_the_results": {"notes": ["No conductivity was calculated, since the Boltzmann equation needs every phonon to be real.", "There are imaginary modes at 4 of the 4 wavevectors that were calculated. The lowest calculated mode is 124i cm⁻¹ at the zone-boundary point q = (0, 0, 1). It has 89% of its kinetic energy on O and 11% on Ba. O moves furthest. So the crystal would distort at 0 K, unless zero-point motion prevents it. Heat can make such a structure stable, which harmonic phonons can't show."]}, "run_times": {"this_property": ["Our DFT code, r²SCAN single point (18 atoms, 128 k-points): 18 s on 4 vCPUs (AMD EPYC).", "Our DFT code, r²SCAN single point, 41 runs: from 16 s (18 atoms, 128 k-points) to 59 s (36 atoms, 64 k-points) on 16 vCPUs (AMD EPYC), summing to 26 min.", "Our DFT code, r²SCAN DFPT permittivity and Born charges with their ground state (18 atoms, 75 k-points, further k-points of its own for the field's response): 18 s on 16 vCPUs (AMD EPYC).", "phonopy, phonon spectrum and thermal properties from given force constants (18 atoms): 4 s on 4 vCPUs (AMD EPYC).", "phonopy, phonon density of states from given force constants (18 atoms): 2 s on 4 vCPUs (AMD EPYC).", "Together these used 7.0 vCPU-hours."]}}